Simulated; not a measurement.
{"formula": "MoNi2Si2", "space_group": "P4/mbm", "property": "optical response and colour of a metal", "method": {"name": "r²SCAN", "program": "dft", "known_error": "In our tests on 21 metals, its reflectance near 633 nm missed the measured one by 4 percentage points in the median, but by 19 to 28 in copper, TiN and AuAl₂, and in an earlier test by 38 in VN."}, "notes": ["The spectrum is that of independent particles, without local fields or spin–orbit coupling. The free electrons' damping isn't calculated, but taken as 0.1 eV. The transitions between bands are smeared by 0.1 eV, and their lifetimes, which would smooth peaks and dips, are left out.", "A reflectance is a flat surface's at normal incidence, and the colour is that of its mirror reflection in daylight. They and ε are means over polarisations. The film is free-standing and has that mean ε, and the sunlight is AM1.5G. The sphere is far smaller than the wavelength, and a value for a range is a mean over photon energy. The dip is the lowest clear local minimum from 390 to 750 nm, and its place is only rough.", "The lowest plasmon is taken as the first energy at which ε₁ rises through zero with an ε₂ under 2, or under 5 if that zero is sharp. The strongest peak of energy loss can lie far higher. Over 8 eV ε₁ often grazes zero, so the plasmon can be many eV wide, and another zero could have counted. Its energy hasn't been tested against measurement."], "structure": {"cell": {"a": 6.733, "c": 2.611}, "sites": [["Mo", "2a", 0, 0, 0], ["Ni", "4h", 0.1432, 0.6432, 0.5], ["Si", "4g", 0.3505, 0.8505, 0]], "relaxed_in": "r²SCAN", "starting_structure": "a calculated one from the Alexandria database"}, "values": {"unscreened_plasma_energy_of_free_electrons_eV": 2.83, "least_unscreened_plasma_energy_over_polarisations_eV": 2.18, "polarisation_of_plasmon_and_onset": "along c", "lowest_plasmon_eV": 21.78, "interband_onset_eV": null, "reflectance_percent": {"450 nm": 54, "550 nm": 48, "633 nm": 43, "650 nm": 43}, "permittivity_at_633_nm": {"ε1": 15, "ε2": 13}, "dip_in_reflectance": {"wavelength_nm": 660, "reflectance_percent": 43}, "interband_ε2": {"0.5 eV": 32, "0.75 eV": 31, "1 eV": 33, "1.25 eV": 23, "1.5 eV": 16, "2 eV": 13, "3 eV": 22, "5 eV": 12}, "colour_CIELAB": {"L*": 75, "a*": -3, "b*": -6, "C*": 6}, "sunlight_absorbed_by_an_opaque_piece_percent": 50, "daylight_through_a_10_nm_film_percent": 22, "width_of_hyperbolic_range_eV": 0.0, "absorption_of_a_small_sphere_in_water_um2_per_um3": {"400 to 700 nm": 7.4, "700 to 1350 nm": 4.6}, "mean_interband_ε2_from_800_to_2500_nm": 27}, "ground_state": {"method": "r²SCAN", "program": "dft", "energy_above_hull_meV_per_atom": 86, "magnetic_order": "none"}, "notes_on_the_results": {"notes": ["The free electrons' plasma energy is 2.83 eV (2.2 across c and 3.8 along c). The plasmon is given for light polarised along c, where the crystal conducts best. That polarisation's ε₁ first rises through zero at 0.72 eV, but with an ε₂ of 46 that is too damped to count as a plasmon. The lowest zero that is sharp, or has little loss, is the plasmon at 21.78 eV.", "Up to 8 eV, the mean ε₂ of the transitions between bands has local peaks of 34 at 0.9 eV, 24 at 2.7 eV and 13 at 6.1 eV. For light polarised along c, the ε₂ of the transitions between bands is already over 1 at 0.3 eV, the lowest energy that is looked at, so no onset is given. A clear window, in which it stays under 1 just above the plasmon, is looked for only where the plasmon lies under 5 eV.", "At 633 nm, depending on the polarisation, it reflects 42% across c and 45% along c, a contrast of 3 points.", "Between 0.5 and 5 eV, a small sphere of it in water absorbs with its most prominent peak at 1.80 eV, where its cross-section for each volume is 6.1 μm² per μm³ and ε is 5.0 + 18i for the polarisation that absorbs most. By 5 eV that cross-section has risen further, to 43. The sphere's plasmon needs ε₁ near −3.5 and a small ε₂.", "From 2.61 eV to 3.59 eV, ε₁ is negative for one polarisation and positive for another, and that is the widest of several such stretches. But to count as hyperbolic it has to be larger in size than ε₂ in both, and no such range is 0.05 eV wide. Within that stretch it comes nearest at 3.16 eV, where ε is 7.5 + 22i across c and −2.7 + 17i along c."]}, "run_times": {"this_property": ["r²SCAN single point with independent-particle optics (10 atoms, 500 k-points, 129 bands, k·p interpolation between the k-points): 93 s on 4 vCPUs (AMD EPYC)."]}}